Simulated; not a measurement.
{"formula": "CdZn(SCN)4", "space_group": "I-4", "property": "surface energy and band edges", "of": {"face": "(1 0 1)", "terminations": ["S, with C at 0.28 Å beneath it as cut", "S, with N at 0.19 Å beneath it as cut"]}, "method": {"name": "r²SCAN on a slab", "program": "dft"}, "notes": ["The cut breaks 1.5 Zn–N (1.95 Å) bonds per nm², for the two new faces together.", "The slab's two sides differ, so its energy and stress are their means, and any pair of numbers is in the order of the terminations.", "The slab is bare and stoichiometric. A learned potential (PET-OMat) chose its cut.", "The remaining notes are on the crystal's structure and ground state.", "The gap in r²SCAN is typically 20 to 30% too narrow, by our tests."], "caution": "Some of these results are doubtful; see the notes after them.", "values": {"mean_surface_energy_J_per_m2": null, "ionisation_energy_eV": null, "electron_affinity_eV": null}, "structure": {"cell": {"a": 11.116, "c": 4.548}, "sites": [["Cd", "2a", 0, 0, 0], ["Zn", "2c", 0, 0.5, 0.25], ["C", "8g", 0.0734, 0.2753, 0.8849], ["N", "8g", 0.0441, 0.3611, 0.0131], ["S", "8g", 0.1179, 0.1571, 0.6993]], "relaxed_in": "r²SCAN", "starting_structure": "a measured one from the Crystallography Open Database", "slab": {"atoms": 70, "thickness_A": 21.0, "surface_cell": {"a": 8.18, "b": 8.18, "gamma": 85.6}}}, "ground_state": {"method": "r²SCAN", "program": "dft", "energy_above_hull_meV_per_atom": 271, "magnetic_order": "none"}, "notes_on_the_results": {"notes": ["As cut, the slab has an electric field inside, from a polar cut or from charge that passes between its sides, and it wasn't relaxed. Another termination of this face needn't have one. Such a field tilts a slab's levels, and makes its energy depend on its thickness. So its figures are unreliable, and none is given as a value."], "on_the_method": {"known_error": "None applies, since it gives no value."}}, "run_times": {"this_property": ["The learned potential PET-OMat, first guess at the structure, which DFT may not use (14 atoms): 10 s on 4 vCPUs (AMD EPYC).", "The learned potential PET-OMat, screening and relaxations of candidate slabs, 5 runs (at most 128 atoms): from 2.9 min (1 face) to 9.4 min (12 faces) on 16 vCPUs, summing to 25 min.", "r²SCAN single point, 19 runs: from 26 s (42 atoms, 10 k-points, cell with vacuum) to 9.2 min (84 atoms, 42 k-points, cell with vacuum) on 16 vCPUs, summing to 58 min.", "r²SCAN single point, 5 runs (14 atoms): from 18 s (50 k-points) to 33 s (54 k-points) on 4 vCPUs (Intel Xeon), summing to 2.0 min.", "r²SCAN relaxation in a fixed cell (42 atoms, 8 k-points, cell with vacuum, 20 steps): 1.8 min on 16 vCPUs (Intel Xeon).", "r²SCAN single point with band energies (14 atoms, 24 k-points, bands at 1 k-point): 14 s on 4 vCPUs (Intel Xeon).", "HSE06 single point (14 atoms, 24 k-points): 16 s on 16 vCPUs (Intel Xeon).", "Together these used 23 vCPU-hours.", "These runs were for 8 cuts of its faces together."]}}